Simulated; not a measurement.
{"formula": "Mg4RhIn3", "space_group": "P4/mmm", "property": "Bader charges", "method": {"name": "r²SCAN, with Bader's analysis of the density", "program": "our DFT code", "known_error": "In our tests on over 100 crystals, our DFT code's and VASP's mean charges of an element differed by 0.01 e in the median, and by about 0.3 e at most, in perchlorates, where our DFT code's match a calculation with all the electrons."}, "notes": ["Sites are numbered by element in the order of the structure's list, and are given only where an element's atoms differ by 0.05 e or more.", "A Bader charge is not an oxidation state: in a salt it's usually smaller, and in an alloy it also counts how the atoms share the space.", "Our own script averages the atoms' charges, and gives any maximum of the density on a bond between two like atoms of a non-metal or metalloid to those atoms.", "Electrons between the atoms, as in an electride, count as an atom's unless the density has a maximum there."], "values": {"mean_charges_e": {"Mg": 1.49, "Rh": -2.23, "In": -1.25}, "charges_of_unlike_sites_e": {"Mg1": 1.56, "Mg2": 1.43, "In1": -1.41, "In2": -1.17}, "mean_basin_volumes_Å3": {"Mg": 7.1, "Rh": 30.2, "In": 35.2}}, "structure": {"cell": {"a": 3.22, "c": 15.809}, "sites": [["Mg", "2g", 0, 0, 0.0899], ["Mg", "2g", 0, 0, 0.3615], ["Rh", "1c", 0.5, 0.5, 0], ["In", "1d", 0.5, 0.5, 0.5], ["In", "2h", 0.5, 0.5, 0.2258]], "relaxed_in": "r²SCAN", "starting_structure": "a calculated one from the Alexandria database"}, "ground_state": {"method": "r²SCAN", "program": "our DFT code", "energy_above_hull_meV_per_atom": 39, "magnetic_order": "none"}, "run_times": {"this_property": ["Our DFT code, r²SCAN single point with Bader charges (8 atoms, 512 k-points): 16 s on 4 vCPUs (AMD EPYC)."]}}